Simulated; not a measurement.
{"formula": "Fe3GeC", "space_group": "C2/c", "property": "plasma frequency and Fermi velocity", "method": {"name": "r²SCAN", "program": "The DFT code and BoltzTraP2 26.3.1", "known_error": "In our tests on 28 metals, its plasma frequencies missed the measured ones by 13% in the median and were mostly too high, most of all in the magnets Fe and FeSn, at 1.7 and 2.6 times the measured."}, "notes": ["BoltzTraP2 interpolated the bands from 10404 irreducible k-points. The sums over the Fermi surface are at 300 K, without spin–orbit coupling. The plasma frequency is Drude's, unscreened. All electrons are taken to have one mean free path λ, which isn't calculated. Correlations that make electrons heavier are left out.", "These are the figures of the magnetic order that is given, and can change much with that order.", "The remaining notes are on the crystal's structure and ground state.", "r²SCAN puts the magnetic metals Cr, Fe and Co too low in energy beside many of their compounds, so one that has been made can seem unstable, most of all where that element is among its competing phases.", "A non-collinear magnetic order, of which none was calculated, may be lower.", "r²SCAN can give a metal moments that are too large, or that the real one lacks, and can choose the wrong order."], "caution": "Some of these results are doubtful; see the notes after them.", "values": {"plasma_frequency_eV": 1.38, "rms_fermi_velocity_1e5_m_per_s": 2.03, "resistivity_times_mean_free_path_1e-16_ohm_m2": 56.4, "lowest_plasma_frequency_eV": 1.1, "highest_plasma_frequency_eV": 1.56, "resistivity_times_mean_free_path_along_best_axis_1e-16_ohm_m2": 44.7, "resistivity_times_mean_free_path_along_worst_axis_1e-16_ohm_m2": 80.3}, "structure": {"cell": {"a": 9.098, "b": 5.364, "c": 5.39, "beta": 121.73}, "sites": [["Fe", "4e", 0, 0.7099, 0.25], ["Fe", "8f", 0.233, 0.0462, 0.6959], ["Ge", "4e", 0, 0.2373, 0.25], ["C", "4c", 0.25, 0.25, 0]], "relaxed_in": "r²SCAN", "starting_structure": "a calculated one from the Alexandria database"}, "ground_state": {"method": "r²SCAN", "program": "dft", "energy_above_hull_meV_per_atom": 206, "magnetic_order": "antiferromagnetic", "kind_of_order_is_decided_in_this_method": false}, "notes_on_the_results": {"notes": ["The plasma frequency is 1.56 eV at 2° from a, 1.43 along b and 1.10 at 2° from the normal to the ab plane, with a root mean square of 1.38. On their own k-mesh, these sums have 0.20 states per eV and atom at the Fermi level.", "The resistivity times λ is 44.7 × 10⁻¹⁶ Ω m² at 5° from a, 54.5 along b and 80.3 at 5° from the normal to the ab plane, with a harmonic mean of 56.4.", "In this method it has few carriers, whose number rests on a slight overlap of the bands, so these figures are only rough.", "The remaining notes are on the crystal's structure and ground state.", "The crystal's relaxation began in space group I4/mcm with 10 atoms in the primitive cell, and didn't keep that symmetry.", "The magnetic order is undecided, since the lowest states are too close to rank with confidence."]}, "run_times": {"this_property": ["r²SCAN single point with band energies, 28 runs (10 atoms, 810 k-points, spin-polarised): from 44 s (bands at 320 k-points) to 90 s (bands at 743 k-points) on 16 vCPUs (AMD EPYC), summing to 31 min.", "BoltzTraP2, band interpolation and Boltzmann transport, 3 runs (10 atoms, 10 bands): from 5 s (184 irreducible k-points) to 32 s (1,386 irreducible k-points) on 4 vCPUs (AMD EPYC), summing to 43 s.", "BoltzTraP2, band interpolation and Boltzmann transport, 2 runs (10 atoms, 10 bands): 58 s (3,913 irreducible k-points) and 5.2 min (10,404 irreducible k-points) on 32 vCPUs (AMD EPYC).", "Together these used 12 vCPU-hours."]}}